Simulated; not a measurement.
{"formula": "C14H14BrFO", "space_group": "P1", "property": "effective masses", "method": {"name": "r²SCAN+rVV10 without spin–orbit coupling or phonons, as the bare bands' conductivity masses, averaged over each edge's carriers at 300 K", "program": "The DFT code and BoltzTraP2 26.3.1"}, "notes": ["A carrier's mass is the harmonic mean over directions.", "The distance to the next band is the least at one k-point, among the states within 0.1 eV of the edge.", "A density-of-states mass gives the effective density of states at 300 K, and can lie under the conductivity mass where a band isn't parabolic.", "Values are capped at 50 mₑ. A heavier mass is only rough, and the interpolation's noise can make it far too light.", "Coordinates of k are in the reciprocal axes of the conventional cell.", "The remaining notes are on the crystal's structure and ground state.", "In a crystal of molecules, the gap in r²SCAN+rVV10 was typically 35 to 45% narrower than by G₀W₀ in our tests."], "caution": "Some of these results are doubtful; see the notes after them.", "values": {"electron_mass_mₑ": 8.0, "electron_masses_by_direction_mₑ": {"at 19° from the normal to the ac plane": 3.9, "at 18° from c": 10, "at 17° from the normal to the bc plane": 42}, "electron_density_of_states_mass_mₑ": 7.9, "effective_density_of_conduction_states_at_300_K_per_cm3": 5.5e+20, "conduction_bottom_at": "zone-boundary point k = (0, 0.5, 0)", "distance_to_the_next_conduction_band_eV": 0.02, "hole_mass_mₑ": 8.1, "hole_masses_by_direction_mₑ": {"at 4° from a": 4.0, "at 12° from b": 8.5, "normal to the ab plane": "over 50"}, "hole_density_of_states_mass_mₑ": 5.9, "effective_density_of_valence_states_at_300_K_per_cm3": 3.6e+20, "valence_top_at": "zone-boundary point k = (0.5, 0.5, 0)", "distance_to_the_next_valence_band_eV": 0.07}, "structure": {"cell": {"a": 5.475, "b": 9.231, "c": 12.375, "alpha": 70.73, "beta": 90.5, "gamma": 82.15}, "sites": [["C", "1a", 0, 0, 0], ["C", "1a", -0.0056, 0.3042, 0.6235], ["C", "1a", 0.0517, 0.4816, 0.7352], ["C", "1a", 0.082, 0.9343, 0.9184], ["C", "1a", 0.0676, 0.8214, 0.4939], ["C", "1a", 0.1091, 0.9032, 0.37], ["C", "1a", 0.1539, 0.4435, 0.2831], ["C", "1a", 0.1688, 0.5899, 0.6648], ["C", "1a", 0.1855, 0.6486, 0.5382], ["C", "1a", 0.2195, 0.5228, 0.1616], ["C", "1a", 0.283, 0.2812, 0.3414], ["C", "1a", 0.3702, 0.8804, 0.3361], ["C", "1a", 0.4536, 0.6283, 0.5032], ["C", "1a", 0.4762, 0.7075, 0.3751], ["C", "1a", 0.4967, 0.494, 0.1391], ["C", "1a", 0.5272, 0.5424, 0.0135], ["C", "1a", 0.5611, 0.272, 0.3254], ["C", "1a", 0.6088, 0.3233, 0.1985], ["C", "1a", 0.5963, 0.2077, 0.7529], ["C", "1a", 0.6399, 0.6516, 0.9413], ["C", "1a", 0.6811, 0.8403, 0.0463], ["C", "1a", 0.6747, 0.1449, 0.6693], ["C", "1a", 0.7208, 0.319, 0.7715], ["C", "1a", 0.7598, 0.7702, 0.9654], ["C", "1a", 0.8007, 0.9543, 0.0645], ["C", "1a", 0.8715, 0.1925, 0.6038], ["C", "1a", 0.9213, 0.3698, 0.7073], ["C", "1a", 0.9606, 0.8206, 0.9014], ["H", "1a", 0.0239, 0.7696, 0.8374], ["H", "1a", 0.0569, 0.4749, 0.8245], ["H", "1a", 0.0761, 0.5849, 0.5005], ["H", "1a", 0.1539, 0.3369, 0.5752], ["H", "1a", 0.1155, 0.4755, 0.1078], ["H", "1a", 0.154, 0.8824, 0.5431], ["H", "1a", 0.1492, 0.6464, 0.1367], ["H", "1a", 0.2365, 0.9712, 0.8678], ["H", "1a", 0.2074, 0.2065, 0.3004], ["H", "1a", 0.2404, 0.2428, 0.4314], ["H", "1a", 0.3761, 0.937, 0.2438], ["H", "1a", 0.3757, 0.6516, 0.3271], ["H", "1a", 0.4812, 0.9384, 0.3788], ["H", "1a", 0.4431, 0.1698, 0.8042], ["H", "1a", 0.5244, 0.5044, 0.5278], ["H", "1a", 0.5284, 0.2494, 0.1588], ["H", "1a", 0.5684, 0.676, 0.5522], ["H", "1a", 0.5191, 0.8096, 0.0934], ["H", "1a", 0.5973, 0.5645, 0.1742], ["H", "1a", 0.6524, 0.1534, 0.3677], ["H", "1a", 0.6397, 0.3459, 0.3658], ["H", "1a", 0.6441, 0.6512, 0.8537], ["H", "1a", 0.669, 0.6936, 0.3536], ["H", "1a", 0.6617, 0.3669, 0.8377], ["H", "1a", 0.7394, 1.0075, 0.1271], ["H", "1a", 0.8066, 0.3083, 0.1856], ["H", "1a", 0.8703, 0.8343, 0.5071], ["H", "1a", 0.9318, 0.1408, 0.5399], ["O", "1a", 0.0017, 0.5083, 0.3298], ["O", "1a", 0.9407, 0.9849, 0.3036], ["Br", "1a", 0.1555, 0.1635, 0.0179], ["Br", "1a", 0.5199, -0.0183, 0.6502], ["F", "1a", 0.29, 0.6734, 0.7154], ["F", "1a", 0.4203, 0.4496, 0.9664]], "relaxed_in": "r²SCAN+rVV10", "starting_structure": "a measured one from the Crystallography Open Database"}, "ground_state": {"method": "r²SCAN+rVV10", "program": "dft", "energy_above_hull_meV_per_atom": 183, "magnetic_order": "none"}, "notes_on_the_results": {"notes": ["Holes, whose edge lies at the zone-boundary point k = (0.5, 0.5, 0): 4.00 mₑ at 4° from a, 8.53 at 12° from b and 450 normal to the ab plane, with a harmonic mean of 8.11. Their density-of-states mass, with all bands and valleys, is 5.87 mₑ. At the edge's own wavevector, the next band lies 0.11 eV lower. Among the states within 0.1 eV of the edge, that vertical distance falls to about 0.07 eV.", "HSE06 puts the conduction bottom at zone-boundary point k = (0.5, 0.5, 0), so the electrons' masses may differ from these.", "The remaining notes are on the crystal's structure and ground state.", "Its volume ends 8% smaller than in the measured structure from which it began. The calculation leaves out thermal and zero-point expansion."], "on_the_method": {"known_error": "We have no test on crystals of molecules or on bands as narrow as its electrons' and holes', whose masses depend strongly on the functional, and whose real carriers often hop as small polarons."}}, "run_times": {"this_property": ["r²SCAN+rVV10 single point with band energies, 5 runs (62 atoms, 24 k-points): from 9 s (bands at 7 k-points) to 2.1 min (bands at 320 k-points) on 16 vCPUs, summing to 4.5 min.", "BoltzTraP2, band interpolation and Boltzmann transport (62 atoms, 8 bands, 311 irreducible k-points): 7 s on 4 vCPUs (AMD EPYC).", "Together these used 73 vCPU-minutes."]}}